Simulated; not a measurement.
{"formula": "BiMnRhO6", "space_group": "P4_2nm", "property": "magnetic moments under pressure", "method": {"name": "r²SCAN+U (U = 1.7 eV on Mn), from cells of slightly less and more volume with the shape and atoms relaxed, at 0 K", "program": "dft", "known_error": "In our tests of r²SCAN on three strongly magnetic metals, the net moment's fall with pressure was within 12% of the measured one in two of them, but three times too small in YFe₂, and in 29 crystals whose d ln m/d ln V was 1 or more, another meta-GGA found no magnetic order in half, and typically differed by a factor of two in the rest."}, "notes": ["The values leave out spin–orbit coupling.", "The remaining notes are on the crystal's structure and ground state.", "r²SCAN+U can choose the wrong magnetic order, or give one to a crystal that really has none."], "caution": "Some of these results are doubtful; see the notes after them.", "values": {"log_moment_slope_with_log_volume": 2.38, "hydrostatic_bulk_modulus_GPa": 162}, "structure": {"cell": {"a": 4.656, "c": 9.428}, "sites": [["Bi", "2a", 0, 0, 0], ["Mn", "2a", 0, 0, 0.3328], ["Rh", "2a", 0, 0, 0.6678], ["O", "4c", 0.179, 0.179, 0.4942], ["O", "4c", 0.2019, 0.2019, 0.825], ["O", "4c", 0.198, 0.198, 0.1776]], "relaxed_in": "r²SCAN+U (U = 1.7 eV on Mn)", "starting_structure": "a calculated one from the Alexandria database"}, "ground_state": {"method": "r²SCAN+U", "program": "dft", "energy_above_hull_meV_per_atom": 114, "magnetic_order": "ferromagnetic"}, "notes_on_the_results": {"notes": ["With 2% less and more volume (steps of 0.02 in ln V), and the shape and atoms relaxed, in the same magnetic order, the pressure changes by +3.33 and −3.13 GPa, which is a bulk modulus of 162 GPa. Each 1% of volume changes a by 0.40% and c by 0.20%.", "The integral of the spin density's size, which is 0.46 μB per atom, changes by −5.20% when squeezed and by +4.32% when stretched, so d ln m/d ln V is 2.38. The net moment doesn't change.", "Its elastic constants didn't settle whether the structure is mechanically stable, and these results are for it with its symmetry kept.", "The remaining notes are on the crystal's structure and ground state.", "The crystal comes out as a metal with its U, which suits insulators: a U favours moments, and an order of charges or orbitals that would open a gap can be missed."]}, "run_times": {"this_property": ["r²SCAN+U relaxation in a fixed cell, 5 runs (18 atoms, 432 k-points, spin-polarised): from 73 s (3 steps) to 1.8 min (4 steps) on 16 vCPUs (Intel Xeon), summing to 7.6 min."]}}